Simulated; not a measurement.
{"formula": "Ti16C5N3", "space_group": "Cm", "property": "orbital make-up of the electronic states", "method": {"name": "r²SCAN, with Löwdin's projections of the states", "program": "our DFT code", "known_error": "In our tests on 61 crystals, our DFT code and VASP agreed within 0.05 eV on a centre and 1 point on a share nine times in ten, but another choice of orbitals often changes a share by 10 to 60% of itself, and typically moves a centre by 0.1 eV, or by 0.3 for an early metal's d and 0.7 for a metal's p."}, "notes": ["Our DFT code projects the states on free atoms' orbitals, made orthogonal by Löwdin's method, and our own script averages over energy, so counts and shares are approximate.", "A shell's centre is the mean energy of the middle 80% of its filled states, over all its element's atoms, and its marks are the means around their 10% and 90% points. Its count includes its share of the bonds, so a formally empty shell has one too.", "What a shell has below the lowest energy that is counted, as in the 2s bands of N, O and F, is left out, so its count can be short.", "Energies are from the Fermi level, and states are counted down to −12 eV. A shell may have gaps between its marks, so its centre is a mean and needn't be a level. Weight in a distant band can pull a mark far out, and the centre too.", "Densities of states are of both spins, and are converged to about 5%, except beside narrow peaks and in dips. Those at the Fermi level are averaged over about 0.1 eV, so beside a steep edge they take in its tail.", "The rest of the states lies in shells that aren't named, such as most elements' outer s, or in no orbital, as between the atoms. Most metals' empty p shells aren't projected on, so their neighbours' counts and shares take in part of that weight."], "values": {"filled_shells": {"Ti 3d": {"electrons_per_atom": 2.8, "centre_eV": -2.11, "lower_mark_eV": -5.8, "upper_mark_eV": -0.4}, "C 2p": {"electrons_per_atom": 3.4, "centre_eV": -3.67, "lower_mark_eV": -5.1, "upper_mark_eV": -2.5}, "N 2p": {"electrons_per_atom": 4.1, "centre_eV": -5.42, "lower_mark_eV": -6.1, "upper_mark_eV": -3.8}}, "states_at_the_fermi_level_per_eV_per_atom": 0.63, "mean_states_per_eV_per_atom_in_ranges_from_the_fermi_level": {"−1.5 to 0 eV": 0.74, "−0.3 to 0 eV": 0.44, "0 to 0.3 eV": 0.73, "0 to 1.5 eV": 0.72}, "shares_at_the_fermi_level_percent": {"Ti 3d": 90, "C 2p": 2, "N 2p": 1, "the rest": 7}, "states_at_the_fermi_level_per_eV_per_atom_of_its_element": {"Ti 3d": 0.86, "C 2p": 0.063, "N 2p": 0.043}}, "structure": {"cell": {"a": 10.431, "b": 6.018, "c": 9.84, "beta": 90.16}, "sites": [["Ti", "2a", 0, 0, 0], ["Ti", "2a", -0.0002, 0, 0.4978], ["Ti", "2a", 0.1615, 0, 0.2655], ["Ti", "2a", 0.3297, 0, 0.7732], ["Ti", "2a", 0.4913, 0, 0.0161], ["Ti", "2a", 0.5044, 0, 0.5119], ["Ti", "2a", 0.6624, 0, 0.2742], ["Ti", "2a", 0.8368, 0, 0.7599], ["Ti", "4b", 0.081, 0.2429, 0.7637], ["Ti", "4b", 0.2436, 0.2589, 0.5139], ["Ti", "4b", 0.2509, 0.2399, 0.0131], ["Ti", "4b", 0.4177, 0.254, 0.2626], ["C", "2a", 0.3285, 0, 0.1442], ["C", "2a", 0.6624, 0, 0.643], ["C", "2a", 0.8309, 0, 0.3875], ["C", "4b", 0.415, 0.2493, 0.8873], ["N", "2a", 0.1654, 0, 0.8873], ["N", "4b", 0.0815, 0.2503, 0.3872]], "relaxed_in": "r²SCAN", "starting_structure": "a calculated one from the Alexandria database"}, "ground_state": {"method": "r²SCAN", "program": "our DFT code", "energy_above_hull_meV_per_atom": 34, "magnetic_order": "none"}, "notes_on_the_results": {"notes": ["Within 1.5 eV of the Fermi level the density of states, per eV and atom and averaged over about 0.1 eV, is highest (1.19) at −1.20 eV. It stays above half of that from −1.48 to −0.68 eV. Within 1.5 eV of the Fermi level it is lowest (0.35) at −0.20 eV."]}, "run_times": {"this_property": ["Our DFT code, r²SCAN single point with density of states (24 atoms, 196 k-points, 1,183-point k-mesh for the density of states): 4.2 min on 16 vCPUs (AMD EPYC)."]}}